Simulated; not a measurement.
{"formula": "Ba2InPbP", "space_group": "P2_1/m", "property": "band gap", "method": {"name": "HSE06, without phonons or spin–orbit coupling, but for the values that name the coupling", "program": "dft", "known_error": "In our tests on 27 semiconductors to which it gave under 1 eV, HSE06 missed the measured gap by 0.2 eV on average."}, "notes": ["HSE06's band edges were sought on its k-mesh, at points where the ground state's bands lie at or near their edges, and where its own levels pointed to a narrower gap. So a place that symmetry doesn't fix is usually taken from those bands, and is only rough.", "The change that spin–orbit coupling makes to the gap is from HSE06 made self-consistent with it.", "Coordinates of k are in the reciprocal axes of the conventional cell."], "caution": "Some of these results are doubtful; see the notes after them.", "structure": {"cell": {"a": 8.096, "b": 4.768, "c": 9.991, "beta": 106.52}, "sites": [["Ba", "2e", 0.1807, 0.25, 0.3908], ["Ba", "2e", 0.2299, 0.25, 0.9743], ["In", "2e", 0.519, 0.25, 0.7298], ["Pb", "2e", 0.6904, 0.25, 0.3037], ["P", "2e", 0.8388, 0.25, 0.8264]], "relaxed_in": "r²SCAN+rVV10", "starting_structure": "a calculated one from the Alexandria database"}, "values": {"band_gap_eV": 0.18, "gap_type": "indirect", "valence_top_at": "Γ", "conduction_bottom_at": "near k = (0.31, 0.46, −0.23)", "least_direct_gap_eV": 0.55, "least_direct_gap_at": "near k = (0.1, 0, 0)", "band_gap_with_spin_orbit_eV": 0.13, "least_direct_gap_with_spin_orbit_eV": 0.56}, "ground_state": {"method": "r²SCAN+rVV10", "program": "dft", "energy_above_hull_meV_per_atom": 32, "band_gap_eV": 0.0, "band_gap_with_spin_orbit_eV": 0.0, "magnetic_order": "none"}, "notes_on_the_results": {"notes": ["In so narrow a gap the coupling may have inverted the bands, which this calculation doesn't check.", "The remaining notes are on the crystal's structure and ground state.", "The ground state's bands, in r²SCAN+rVV10, touch or overlap only slightly, and that functional can close a real gap.", "Spin–orbit coupling takes the ground state's density of states at the Fermi level from 0.03 to 0.07 per eV per atom."]}, "run_times": {"this_property": ["HSE06 single point with band energies, 13 runs (10 atoms): from 16 s (12 k-points, bands at 11 k-points) to 47 s (50 k-points, bands at 11 k-points) on 16 vCPUs (Intel Xeon), summing to 6.9 min.", "HSE06+SOC single point with band energies, 3 runs (10 atoms, 30 k-points): from 3.1 min (bands at 13 k-points) to 4.2 min (bands at 14 k-points) on 32 vCPUs (Intel Xeon), summing to 11 min.", "Together these used 7.5 vCPU-hours."]}}